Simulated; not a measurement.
{"formula": "Sc6AuIn3", "space_group": "P2_1/m", "property": "orbital make-up of the electronic states", "method": {"name": "r²SCAN, with Löwdin's projections of the states", "program": "our DFT code", "known_error": "In our tests on 61 crystals, our DFT code and VASP agreed within 0.05 eV on a centre and 1 point on a share nine times in ten, but another choice of orbitals often changes a share by 10 to 60% of itself, and typically moves a centre by 0.1 eV, or by 0.3 for an early metal's d and 0.7 for a metal's p."}, "notes": ["Our DFT code projects the states on free atoms' orbitals, made orthogonal by Löwdin's method, and our own script averages over energy, so counts and shares are approximate.", "A shell's centre is the mean energy of the middle 80% of its filled states, over all its element's atoms, and its marks are the means around their 10% and 90% points. Its count includes its share of the bonds, so a formally empty shell has one too.", "Energies are from the Fermi level, and states are counted down to −12 eV, or −17 for Sc 3d, In 5s and In 5p. A shell may have gaps between its marks, so its centre is a mean and needn't be a level. Weight in a distant band can pull a mark far out, and the centre too.", "Densities of states are of both spins, and are converged to about 5%, except beside narrow peaks and in dips. Those at the Fermi level are averaged over about 0.1 eV, so beside a steep edge they take in its tail.", "The rest of the states lies in shells that aren't named, such as most elements' outer s, or in no orbital, as between the atoms. Most metals' empty p shells aren't projected on, so their neighbours' counts and shares take in part of that weight.", "The d shell of Sc is wide enough to take in part of the neighbours' states, so its weight in the filled states and at the Fermi level can be too high.", "These states are calculated without spin–orbit coupling, which would split Au 5d and In 5p.", "The remaining notes are on the crystal's structure and ground state.", "r²SCAN can give a metal moments that are too large, or that the real one lacks, and can choose the wrong order."], "values": {"filled_shells": {"Sc 3d": {"electrons_per_atom": 1.9, "centre_eV": -1.47, "lower_mark_eV": -4.8, "upper_mark_eV": -0.2}, "Au 5d": {"electrons_per_atom": 9.5, "centre_eV": -5.24, "lower_mark_eV": -5.5, "upper_mark_eV": -4.8}, "In 5s": {"electrons_per_atom": 1.2, "centre_eV": -5.94, "lower_mark_eV": -7.7, "upper_mark_eV": -3.1}, "In 5p": {"electrons_per_atom": 2.6, "centre_eV": -2.28, "lower_mark_eV": -5.4, "upper_mark_eV": -0.7}}, "states_at_the_fermi_level_per_eV_per_atom": 0.55, "mean_states_per_eV_per_atom_in_ranges_from_the_fermi_level": {"−1.5 to 0 eV": 0.72, "−0.3 to 0 eV": 0.64, "0 to 0.3 eV": 0.74, "0 to 1.5 eV": 1.08}, "shares_at_the_fermi_level_percent": {"Sc 3d": 79, "In 5p": 11, "Au 5d": 1, "In 5s": 1, "the rest": 8}, "states_at_the_fermi_level_per_eV_per_atom_of_its_element": {"Sc 3d": 0.72, "Au 5d": 0.06, "In 5s": 0.014, "In 5p": 0.2}}, "structure": {"cell": {"a": 8.567, "b": 4.96, "c": 10.981, "beta": 107.14}, "sites": [["Sc", "2e", 0.0389, 0.25, 0.4162], ["Sc", "2e", 0.2852, 0.25, 0.0063], ["Sc", "2e", 0.3604, 0.25, 0.3234], ["Sc", "2e", 0.4017, 0.25, 0.6137], ["Sc", "2e", 0.6529, 0.25, 0.1926], ["Sc", "2e", 0.8292, 0.25, 0.8318], ["Au", "2e", 0.5308, 0.25, 0.8665], ["In", "2e", 0.1236, 0.25, 0.7196], ["In", "2e", 0.7256, 0.25, 0.5322], ["In", "2e", 0.9752, 0.25, 0.1183]], "relaxed_in": "r²SCAN", "starting_structure": "a calculated one from the Alexandria database"}, "ground_state": {"method": "r²SCAN", "program": "our DFT code", "energy_above_hull_meV_per_atom": 63, "magnetic_order": "antiferromagnetic"}, "notes_on_the_results": {"notes": ["Within 1.5 eV of the Fermi level the density of states, per eV and atom and averaged over about 0.1 eV, is highest (1.56) at the upper end of that range. Within 1.5 eV of the Fermi level it is lowest (0.51) at −0.80 eV."]}, "run_times": {"this_property": ["Our DFT code, r²SCAN single point with density of states (40 atoms, 84 k-points, 416-point k-mesh for the density of states, spin-polarised): 5.4 min on 16 vCPUs (AMD EPYC)."]}}